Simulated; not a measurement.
{"formula": "C24H14", "space_group": "P2_1/c", "property": "refractive index and optical absorption", "method": {"name": "r²SCAN+rVV10 by independent particles, moved to HSE06's gap, without excitons, local fields, phonons or spin–orbit coupling", "program": "dft", "known_error": "In our tests on three crystals of molecules or rare-gas atoms the refractive index was 6 to 9% too high, partly because their relaxed cells are denser than the measured ones."}, "notes": ["Local fields, which are strong in a molecule or a molecular ion, would lower the index most along its bonds, and can halve the birefringence.", "The onsets rest on HSE06's gap, which is too narrow in such crystals, and leave out excitons, which lower a real edge and so take back much of that error, or reverse it. In our two tests, that gap lay 0.3 and 0.4 eV above the measured edge of absorption.", "Coordinates of k are in the reciprocal axes of the conventional cell."], "caution": "The crystal's structure or ground state is in some doubt; see the notes after the results.", "structure": {"cell": {"a": 11.504, "b": 5.394, "c": 11.157, "beta": 90.95}, "sites": [["C", "4e", 0.0238, 0.2536, 0.3931], ["C", "4e", 0.0318, 0.6026, 0.0275], ["C", "4e", 0.142, 0.2197, 0.3609], ["C", "4e", 0.1546, 0.6381, 0.9983], ["C", "4e", 0.1948, 0.1244, 0.7785], ["C", "4e", 0.2075, 0.0246, 0.4153], ["C", "4e", 0.2232, 0.6766, 0.5505], ["C", "4e", 0.3115, 0.1553, 0.7488], ["C", "4e", 0.3272, 0.5023, 0.8864], ["C", "4e", 0.3406, 0.6521, 0.5234], ["C", "4e", 0.3772, 0.3387, 0.8023], ["C", "4e", 0.3925, 0.6907, 0.943], ["H", "4e", 0.0216, 0.592, 0.6489], ["H", "4e", 0.1442, -0.0245, 0.7386], ["H", "4e", 0.187, 0.5474, 0.6142], ["H", "4e", 0.3493, 0.0308, 0.6837], ["H", "4e", 0.3908, 0.507, 0.5668], ["H", "4e", 0.4684, 0.1389, 0.2812], ["H", "4e", 0.484, 0.7085, 0.923]], "relaxed_in": "r²SCAN+rVV10", "starting_structure": "a measured one from the Crystallography Open Database"}, "values": {"refractive_index_at_long_wavelengths": 2.4, "electronic_permittivity": 6.14, "refractive_index_at_589_nm": 1.55, "refractive_index_at_589_nm_by_polarisation": {"at 25° from a": 0.62, "at 26° from c": 1.96, "along b": 2.06}, "birefringence_at_long_wavelengths": 1.41, "birefringence_at_589_nm": 1.445, "abbe_number": null, "onset_of_direct_absorption_at_1_per_μm_eV": 1.37, "onset_above_band_gap_eV": 0.08, "onset_of_direct_absorption_at_10_per_μm_eV": 1.37, "direct_absorption_at_589_nm_per_μm": 23, "efficiency_of_an_ideal_solar_cell_0.5_μm_thick_by_direct_absorption_percent": 24.3}, "ground_state": {"method": "r²SCAN+rVV10", "program": "dft", "energy_above_hull_meV_per_atom": 149, "magnetic_order": "none"}, "notes_on_the_results": {"notes": ["Every transition is moved up by 0.38 eV, which makes the least direct gap 1.37 eV, as in HSE06. The band gap in HSE06 is 1.29 eV, and without phonons nothing is absorbed between the two.", "The transition across r²SCAN+rVV10's least direct gap, at a point near k = (0, 0.44, 0), is weak: its Kane energy 2|p|²/m is 0.53 eV, as a mean over polarisations. Several states lie at each end, and the Kane energy is summed over those at one end. The first transition at that point whose mean Kane energy is 1 eV or more lies 2.14 eV higher. But absorption is strong just above that gap, so the transition across the least direct gap doesn't describe the edge.", "Some polarisation reaches 1 per μm at 1.37 eV, but from 2.23 to 3.04 eV none does, and only at 3.23 eV do they all. The first polarisation lies at 26° from a and the last at 28° from a, 54° apart. In between, the strongest absorption falls back to 0.00 per μm, at 2.31 eV.", "Up to 8 eV, the mean ε₂, smoothed by 0.1 eV, has 5 peaks, of which the lowest in energy and the most prominent are 9.7 at 1.5 eV, 5.0 at 3.5 eV, 6.1 at 5.0 eV and 6.1 at 5.6 eV.", "Light of 589 nm lies above the direct gap, so the index there is the real part of a complex one, which we haven't tested and which can change fast with the wavelength. The mean index doesn't rise from 656 nm to 486, where it is 2.04 and 1.53, so it has no Abbe number.", "The mean indices, the absorption, its onsets and the efficiency are from n and k averaged over the three principal polarisations, whose permittivities are the eigenvalues of the complex tensor. The electronic permittivity is the mean of those eigenvalues in the static limit, and so needn't be the mean index squared. At 589 nm the three polarisations have indices of 0.62, 1.96 and 2.06, and coefficients 4πk/λ of 68, 0.01 and 1.3 per μm. The onsets that are given for single polarisations are for linear ones, which needn't be these. Where the polarisations differ much, a real film or powder can be far from their mean, depending on its grains' size and orientation. For the first polarisation, ε₁ is negative, and a flat face would reflect 80% of the light, so the coefficient says how fast light dies away inside the crystal, and not how much of a beam is absorbed. Strong transitions at lower photon energies push at least one polarisation's ε₁ near or below zero there. Local fields and those transitions' lifetimes would move and weaken that resonance, so the values at this wavelength are only rough.", "Sunlight (AM1.5G) offers 36.0 mA/cm² above the band gap of 1.29 eV, of which a film 500 nm thick on a mirror, with no reflection at its front, absorbs 26.6 by direct transitions. With only the radiative loss of a perfect absorber with that gap, a film's efficiency would be 24.3%.", "At photon energies where a polarisation has a negative ε₁ and an ε₂ under 0.05, it reflects light and hardly absorbs it, so its k counts as zero in the absorption, the onsets and the efficiency. That holds for a uniform film, and for these smeared lines, which have no far tails. Lines with tails could absorb much of that light, and so could a film of very fine grains, unless all three ε₁ are negative. Counting that k would raise the efficiency from 24.3 to 28.4%.", "The remaining notes are on the crystal's structure and ground state.", "Its volume ends 5% smaller than in the measured structure from which it began. The calculation leaves out thermal and zero-point expansion.", "In our tests on crystals of molecules, so narrow a gap in r²SCAN+rVV10 was typically 25 to 40% narrower than HSE06's, which may itself be too narrow."]}, "run_times": {"this_property": ["HSE06 single point with band energies (76 atoms, 20 k-points, bands at 10 k-points): 82 s on 32 vCPUs (Intel Xeon).", "r²SCAN+rVV10 single point with independent-particle optics (76 atoms, 60 k-points, 30-point k-mesh for the optics, 284 bands, k·p interpolation between the k-points): 1.9 min on 16 vCPUs (Intel Xeon).", "r²SCAN+rVV10 single point with independent-particle optics (76 atoms, 60 k-points, 1 k-point for the optics, 90 empty bands): 59 s on 16 vCPUs (Intel Xeon).", "Together these used 89 vCPU-minutes."]}}